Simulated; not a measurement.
{"formula": "Mg6PtAg2", "space_group": "P-3m1", "property": "Bader charges", "method": {"name": "r²SCAN, with Bader's analysis of the density", "program": "our DFT code", "known_error": "In our tests on over 100 crystals, our DFT code's and VASP's mean charges of an element differed by 0.01 e in the median, and by about 0.3 e at most, in perchlorates, where our DFT code's match a calculation with all the electrons."}, "notes": ["Sites are numbered by element in the order of the structure's list, and are given only where an element's atoms differ by 0.05 e or more.", "A Bader charge is not an oxidation state: in a salt it's usually smaller, and in an alloy it also counts how the atoms share the space.", "Our own script averages the atoms' charges, and gives any maximum of the density on a bond between two like atoms of a non-metal or metalloid to those atoms.", "Electrons between the atoms, as in an electride, count as an atom's unless the density has a maximum there.", "The values leave out spin–orbit coupling."], "structure": {"cell": {"a": 4.698, "c": 8.769}, "sites": [["Mg", "2c", 0, 0, 0.3008], ["Mg", "2d", "1/3", "2/3", 0.0858], ["Mg", "2d", "1/3", "2/3", 0.4404], ["Pt", "1a", 0, 0, 0], ["Ag", "2d", "1/3", "2/3", 0.7597]], "relaxed_in": "r²SCAN", "starting_structure": "a calculated one from the Alexandria database"}, "values": {"mean_charges_e": {"Mg": 1.39, "Pt": -2.73, "Ag": -2.79}, "charges_of_unlike_sites_e": {"Mg1": 1.44, "Mg2": 1.57, "Mg3": 1.15}, "mean_basin_volumes_Å3": {"Mg": 7.9, "Pt": 36.7, "Ag": 41.7}}, "ground_state": {"method": "r²SCAN", "program": "our DFT code", "energy_above_hull_meV_per_atom": 77, "magnetic_order": "none"}, "run_times": {"this_property": ["Our DFT code, r²SCAN single point with Bader charges (9 atoms, 648 k-points): 26 s on 4 vCPUs (Intel Xeon)."]}}